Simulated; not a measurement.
{"formula": "RbRuCl6", "space_group": "R-3m", "property": "orbital make-up of the electronic states", "method": {"name": "r²SCAN+rVV10, with Löwdin's projections of the states", "program": "our DFT code", "known_error": "In our tests on 61 crystals, our DFT code and VASP agreed within 0.05 eV on a centre and 1 point on a share nine times in ten, but another choice of orbitals often changes a share by 10 to 60% of itself, and typically moves a centre by 0.1 eV, or by 0.3 for an early metal's d and 0.7 for a metal's p."}, "notes": ["Our DFT code projects the states on free atoms' orbitals, made orthogonal by Löwdin's method, and our own script averages over energy, so counts and shares are approximate.", "A shell's centre is the mean energy of the middle 80% of its filled states, over all its element's atoms, and its marks are the means around their 10% and 90% points. Its count includes its share of the bonds, so a formally empty shell has one too.", "Energies are from the valence-band top, and states are counted down to −12 eV, or −17 for Rb 4p and Cl 3p. A shell may have gaps between its marks, so its centre is a mean and needn't be a level. Weight in a distant band can pull a mark far out, and the centre too.", "The shares of the highest filled and the lowest empty state are means over any states that are degenerate with them. Those within 0.3 eV can differ, since a flatter band nearby can outweigh that state.", "The rest of the states lies in shells that aren't named, such as most elements' outer s, or in no orbital, as between the atoms. Most metals' empty p shells aren't projected on, so their neighbours' counts and shares take in part of that weight.", "These states are calculated without spin–orbit coupling, which would split Rb 4p.", "The remaining notes are on the crystal's structure and ground state.", "Without a U, the gap in r²SCAN+rVV10 of a compound with moments on an open d shell can be several times too narrow.", "r²SCAN+rVV10 can choose the wrong magnetic order, or give one to a crystal that really has none."], "caution": "The crystal's structure or ground state is in some doubt; see the notes after the results.", "structure": {"cell": {"a": 9.354, "c": 8.361}, "sites": [["Rb", "3a", 0, 0, 0], ["Ru", "3b", 0, 0, 0.5], ["Cl", "18h", 0.1158, 0.8842, 0.6598]], "relaxed_in": "r²SCAN+rVV10", "starting_structure": "a calculated one, made by putting other elements into a structure from the Materials Project or the Crystallography Open Database and relaxing it with the learned potential PET-OMat"}, "values": {"filled_shells": {"Rb 4p": {"electrons_per_atom": 6.0, "centre_eV": -8.95, "lower_mark_eV": -9.0, "upper_mark_eV": -8.9}, "Ru 4d": {"electrons_per_atom": 6.0, "centre_eV": -3.92, "lower_mark_eV": -4.9, "upper_mark_eV": -0.9}, "Cl 3p": {"electrons_per_atom": 5.3, "centre_eV": -1.92, "lower_mark_eV": -4.3, "upper_mark_eV": -0.6}}, "shares_within_0.3_eV_of_the_valence_band_top_percent": {"Cl 3p": 95, "Ru 4d": 4}, "shares_within_0.3_eV_of_the_conduction_band_bottom_percent": {"Ru 4d": 59, "Cl 3p": 39, "the rest": 2}, "shares_of_the_highest_filled_state_percent": {"Cl 3p": 100}, "shares_of_the_lowest_empty_state_percent": {"Ru 4d": 62, "Cl 3p": 35, "the rest": 4}}, "ground_state": {"method": "r²SCAN+rVV10", "program": "our DFT code", "energy_above_hull_meV_per_atom": 25, "magnetic_order": "antiferromagnetic"}, "notes_on_the_results": {"notes": ["The highest energy at which Rb 4p holds most of the states is −8.90 eV, and the next band begins 3.75 eV above that.", "The remaining notes are on the crystal's structure and ground state.", "The crystal lies 25 meV per atom above another structure of this formula, one from our own calculations in space group C2/c.", "The ground state leaves out spin–orbit coupling, which is strong on Ru, and can change or remove the moments, and with them the order and any gap."]}, "run_times": {"this_property": ["Our DFT code, r²SCAN+rVV10 single point with density of states (16 atoms, 4×4×4 k-mesh, 8×8×8 k-mesh for the density of states, spin-polarised): 21 s on 16 vCPUs (AMD EPYC)."]}}